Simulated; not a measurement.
{"material": "amorphous Ta₈₅Ga₈Zr₇ oxide", "family": "optical oxide films and glasses", "design": {"base": "Ta", "second": "Ga", "second_percent": 8, "third": "Zr", "third_percent": 7, "fourth": null, "fourth_percent": 0}, "nominal_atomic_percent": {"Ga": 2.36, "O": 70.46, "Ta": 25.11, "Zr": 2.07}, "method": "The learned potential PET-MAD-S 1.6 cooled 6 melts of about 102 atoms (starting temperature 4100 to 4400 K) at 90 to 98 K/ps, with its pressure corrected to DFT's, to 45% of their starting temperature, and then to 300 K in a few ps. r²SCAN+rVV10 then relaxed each glass's atoms and volume at 0 K. Springs kept the hot anions from pairing. So fast a quench leaves more disorder than a real glass has, and the composition may really crystallise or unmix. VASP then calculated the cells in r²SCAN+rVV10 at one k-point, without spin. A cell counts as relaxed if no force is over 0.15 eV/Å. A learned potential proposes how the ions follow a strain or a field, and directions in which it slides are pinned. That can leave one cell's modulus a fifth too high. The moduli are Voigt's averages, an upper bound. Neighbours are counted within 1.32 times the cation's usual distance to its three nearest anions, and their means are over the cations. The mean bond length averages each kind of bond's median. The formation energy is from the elements' crystals and molecules, whose runs had their own cutoff and k-meshes, with no correction. The electrons' responses are plain r²SCAN's. The spectrum is of independent electrons on a finer mesh, with the empty bands raised by HSE06's shift. Tauc's line is fitted where α is 30,000 to 200,000 per cm, and no gap is given where it ends well below the cells' lowest transitions. The index is at 633 nm, from ε∞ in a finite field, with that spectrum's dispersion.", "check_against_measurements": {"summary": "Against measurements on dense films and bulk glasses of oxides and oxynitrides, this method's mean error, and its root-mean-square error in a change, were: density 1% low and 5% (45 cases); Young's modulus 18% low and 21% (29 cases); index 1% high and 3% (34 cases); dielectric constant κ 3% low and 37% (76 cases); Tauc gap 13% low and 23% (31 cases, and 1 with no value). Over amorphous materials of all sorts, they were 1% high and 2% for 50 bond lengths, and 1% high and 13% for 53 coordination numbers. No formation energy or thermal conductivity was compared.", "properties": {"density": {"bar": "met", "least_change_taken_as_resolved": "12%"}, "Young's modulus": {"bar": "missed, with an error in a change of 21% (23% among films), against a bar of 11% and 64% for predicting no change", "least_change_taken_as_resolved": "26%"}, "refractive index": {"bar": "missed, with an error in a change of 4.1% among films, against a bar of 3.5% and 19% for predicting no change", "least_change_taken_as_resolved": "7%"}, "dielectric constant κ": {"bar": "missed, with an error in a change of 37% (45% among films), against a bar of 15% and 90% for predicting no change", "least_change_taken_as_resolved": "57%"}, "Tauc gap": {"bar": "missed, with an error in a change of 23%, against a bar of 9% and 39% for predicting no change", "least_change_taken_as_resolved": "26%"}, "mean bond length": {"bar": "missed, with an error in a change of 2.7% among films, against a bar of 2% and 22% for predicting no change", "least_change_taken_as_resolved": "4%"}, "mean coordination number": {"bar": "missed, with an error in a change of 13% (15% among films), against a bar of 10% and 69% for predicting no change", "least_change_taken_as_resolved": "17%"}}}, "density_g_per_cm3": {"mean": 7.147, "standard_error": 0.081, "cells": 6}, "youngs_modulus_gpa": {"mean": 91.828, "standard_error": 4.776, "cells": 5}, "refractive_index": {"mean": 2.077, "standard_error": 0.018, "cells": 4}, "static_dielectric_constant": {"mean": 18.232, "standard_error": 1.25, "cells": 4}, "tauc_gap_ev": {"mean": 4.694, "standard_error": 0.07, "cells": 4}, "mean_coordination": {"mean": 5.594, "standard_error": 0.098, "cells": 6}, "mean_bond_length_angstrom": {"mean": 1.965, "standard_error": 0.005, "cells": 6}, "formation_energy_ev_per_atom": {"mean": -2.991, "standard_error": 0.006, "cells": 6}, "reuss_lower_bound_on_youngs_modulus_gpa": 81.787, "neighbours": {"Ga": {"O": {"number": 4.6, "median_distance_angstrom": 1.889}}, "O": {"Ga": {"number": 0.161, "median_distance_angstrom": 1.889}, "Ta": {"number": 2.009, "median_distance_angstrom": 1.956}, "Zr": {"number": 0.177, "median_distance_angstrom": 2.135}}, "Ta": {"O": {"number": 5.634, "median_distance_angstrom": 1.956}}, "Zr": {"O": {"number": 6.333, "median_distance_angstrom": 2.135}}}, "spectrum": {"note": "Near and below the gap it includes the defect states that so fast a quench leaves.", "photon_energy_ev": [3.7, 4.2, 4.7, 5.2, 5.7, 6.2, 6.7, 7.2, 7.7], "epsilon_2": [0.0, 0.001, 0.076, 0.692, 2.472, 4.446, 5.435, 5.426, 5.088]}, "notes_on_the_results": {"remarks": ["Cell 4 gave no elastic constants. They came out unstable, which this method's noise can cause.", "HSE06's highest filled and lowest empty levels at Γ, which may be a defect's, lie 5.06, 4.59, 4.34, 4.75 eV apart in the cells. It puts the six levels on each side of the gap 1.06 eV further apart, on average, than r²SCAN does.", "Tauc's line is fitted to the cells' mean r²SCAN spectrum of independent electrons, raised by that much, where α is 30,000 to 200,000 cm⁻¹. α first reaches 10,000 cm⁻¹ at 4.80 eV and 100,000 cm⁻¹ at 5.35 eV.", "The cells' own indices are 2.031, 2.119, 2.082, 2.073, and those cells' mean density is 7.170 g/cm³."]}, "run_times": ["melt and quench on the learned potential PET-MAD-S 1.6 (with VASP's single points, to correct its pressure), 6 runs (101 to 102 atoms): 5,236 to 9,577 s each on 4 vCPUs (AMD EPYC).", "r²SCAN+rVV10 relaxation in VASP, 6 runs (101 to 102 atoms): 679 to 5,922 s each on 16 vCPUs (AMD EPYC, Intel Xeon).", "r²SCAN response to a field in VASP, 4 runs (101 to 102 atoms): 2,133 to 4,031 s each on 16 vCPUs (AMD EPYC).", "r²SCAN response to a field in VASP (again, by damped steps, as the Born charges had missed their sum rule) (102 atoms): 4,583 s on 16 vCPUs (AMD EPYC).", "r²SCAN+rVV10 force constants in VASP, 4 runs (101 to 102 atoms): 1,096 to 1,395 s each on 16 vCPUs (AMD EPYC, Intel Xeon).", "r²SCAN+rVV10 elastic constants in VASP, 5 runs (101 to 102 atoms): 1,713 to 3,175 s each on 16 vCPUs (AMD EPYC).", "HSE06 levels in VASP, 4 runs (101 to 102 atoms): 294 to 849 s each on 16 vCPUs (AMD EPYC, Intel Xeon).", "r²SCAN optical spectrum in VASP, 4 runs (101 to 102 atoms): 775 to 1,277 s each on 16 vCPUs (AMD EPYC).", "r²SCAN+rVV10 elastic constants in VASP, with no result: 2,325 s on 16 vCPUs (AMD EPYC)."]}